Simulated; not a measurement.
{"formula": "Ta2PdSe6", "space_group": "C2/m", "property": "relaxed structure and formation energy", "method": {"name": "r²SCAN+rVV10", "program": "dft", "known_error": "On layered crystals in our tests, it missed measured formation enthalpies by 0.08 eV per atom and volumes by 1.9% on average."}, "notes": ["A learned potential took the relaxation's first steps, and DFT finished it. No distortion of lower symmetry was looked for, except any that an order of spins or orbitals brings, so the crystal may be unstable against one.", "The values with spin–orbit coupling rest on a further run, with no atom moved. All the others leave it out.", "The hull is built from a list of measured and predicted phases of these elements, in the same method. Most of those were relaxed by a learned potential and then loosely by DFT, which in a few left the potential's cell as it was.", "In our tests the cohesive energies of 22 transition metals missed by 0.4 eV per atom on average, and a compound carries its elements' errors in proportion.", "The states at the Fermi level are averaged over about 0.1 eV.", "A label such as Se1 counts that element's sites, in the structure's order.", "Our list of phases has no other structure of this formula, so none was compared."], "structure": {"cell": {"a": 12.609, "b": 3.386, "c": 10.505, "beta": 116.43}, "sites": [["Pd", "2a", 0, 0, 0], ["Ta", "4i", 0.3194, 0, 0.7091], ["Se", "4i", 0.0083, 0, 0.2387], ["Se", "4i", 0.217, 0, 0.1264], ["Se", "4i", 0.3401, 0, 0.4602]], "relaxed_in": "r²SCAN+rVV10", "before_relaxation": {"source": "a calculated one from the Materials Project", "space_group": "C2/m", "cell": {"a": 13.138, "b": 3.4, "c": 10.751, "beta": 118.28}, "sites": [["Pd", "2a", 0, 0, 0], ["Ta", "4i", 0.3192, 0, 0.7081], ["Se", "4i", 0.0129, 0, 0.2363], ["Se", "4i", 0.2129, 0, 0.1295], ["Se", "4i", 0.3371, 0, 0.4635]]}}, "values": {"formation_energy_eV_per_atom": -0.785, "energy_above_hull_meV_per_atom": 0, "cohesive_energy_eV_per_atom": 4.93, "band_gap_eV": 0.0, "states_at_fermi_level_per_eV_per_atom": 0.14, "unenhanced_sommerfeld_coefficient_mJ_per_K2_per_mol_of_atoms": 0.33, "density_g_per_cm3": 7.79, "volume_Å3_per_atom": 22.31, "magnetic_order": "none", "formation_energy_with_spin_orbit_eV_per_atom": -0.781, "band_gap_with_spin_orbit_eV": 0.0, "states_at_fermi_level_with_spin_orbit_per_eV_per_atom": 0.15, "dimensions_of_bonding": 2, "is_polar": false, "nearest_neighbours_Å": {"Pd–Se": 2.45, "Ta–Se": 2.6}, "neighbours": {"Pd": "4 Se (2 at 2.45 and 2 at 2.46 Å) and 4 Ta at 3.35 Å [PdSe₄ square, angles 85 to 95°]", "Ta": "7 Se at 2.60 to 2.74 Å and 2 Pd at 3.35 Å", "Se1": "1 Pd at 2.46 Å and 2 Ta at 2.61 Å", "Se2": "1 Pd at 2.45 Å, 2 Ta at 2.60 Å and 1 Se at 3.14 Å", "Se3": "3 Ta (2 at 2.63 and 1 at 2.74 Å) and 3 Se (1 at 3.14 and 2 at 3.23 Å)"}, "shortest_distances_of_other_pairs_Å": {"Pd–Pd": 3.39, "Ta–Ta": 3.39}, "lowest_mixture_of_other_formulas": [{"formula": "Ta2Pd3Se8", "space_group": "Pbam", "share_of_atoms": 0.481, "formation_energy_eV_per_atom": -0.7, "structure_is_from": "the Materials Project"}, {"formula": "TaSe3", "space_group": "P2_1/m", "share_of_atoms": 0.296, "formation_energy_eV_per_atom": -0.762, "structure_is_from": "the Materials Project"}, {"formula": "TaSe2", "space_group": "P6_3/mmc", "share_of_atoms": 0.222, "formation_energy_eV_per_atom": -0.938, "structure_is_from": "the Materials Project"}], "energy_above_that_mixture_meV_per_atom": -14}, "measured": ["Measured: Sommerfeld coefficient 0.711 mJ/(K² mol of atoms) (by relaxation calorimetry, on a polycrystal).", "Measured: band gap 0 eV (a metal, no gap)."], "notes_on_the_results": {"notes": ["The strongest bonds, judged by their lengths, form layers, and the shortest contact between those is Se–Se at 3.55 Å.", "The formation energy is relative to fcc Pd (ferromagnetic in r²SCAN+rVV10, unlike the real metal; the moments lower it by about 10 meV per atom), bcc Ta and trigonal Se.", "No lower state came from starting with parallel spins.", "It has no gap, as the valence and conduction bands overlap, by at least 0.36 eV.", "With spin–orbit coupling it has no gap, as the valence and conduction bands overlap by at least 0.35 eV. Without it there is none, as they overlap by at least 0.36 eV. The two overlaps come from different k-points, so a change in them needn't all be the coupling's."]}, "run_times": {"relaxation_and_ground_state": ["r²SCAN+rVV10 single point (9 atoms, 54 k-points, spin-polarised): 25 s on 4 vCPUs (AMD EPYC).", "r²SCAN+rVV10 single point, 3 runs (9 atoms, 225 k-points, light settings): from 5 s to 21 s (spin-polarised) on 16 vCPUs (AMD EPYC), summing to 39 s.", "r²SCAN+rVV10 relaxation, 2 runs (9 atoms): 61 s (432 k-points, 4 steps) and 83 s (225 k-points, 11 steps) on 16 vCPUs (AMD EPYC).", "r²SCAN+rVV10 single point with band energies, 4 runs (9 atoms, 225 k-points): from 6 s (bands at 10 k-points) to 29 s (bands at 1,006 k-points) on 16 vCPUs (AMD EPYC), summing to 66 s.", "r²SCAN+rVV10 single point with density of states (9 atoms, 108 k-points, 864-point k-mesh for the density of states): 13 s on 16 vCPUs (AMD EPYC).", "r²SCAN+rVV10+SOC single point with density of states (9 atoms, 108 k-points, 864-point k-mesh for the density of states): 2.3 min on 16 vCPUs (AMD EPYC).", "r²SCAN+rVV10+SOC single point with band energies (9 atoms, 108 k-points, bands at 12 k-points): 37 s on 16 vCPUs (AMD EPYC).", "Together these used 2.0 vCPU-hours."]}}